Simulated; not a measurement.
{"formula": "Sr2CaAl2As4", "space_group": "C2/m", "property": "Seebeck coefficient against doping and temperature", "of": {"carriers": "holes"}, "method": {"name": "Boltzmann equation at a constant relaxation time, on r²SCAN's bands with spin–orbit coupling and without rVV10", "program": "The DFT code and BoltzTraP2 26.3.1", "known_error": "In our tests on 18 doped crystals with gaps under 1 eV in r²SCAN, it missed 76 measured coefficients by 24 μV/K in the median, and nine in ten by under 100."}, "notes": ["BoltzTraP2 interpolated the bands from 452 k-points that symmetry leaves distinct, and misses further points near the edges by about 1 meV.", "The undoped values hang on the gap, and the coefficient above all on the assumption that electrons and holes have the same relaxation time. At 300 K they hold only for a perfect crystal, since a real one's defects can outnumber so few carriers. At 300 K the coefficient can be tens of μV/K off, since the sums count no state over 18 kT from the Fermi level.", "Each mass is that of one parabolic band with as many holes and the same conductivity or Seebeck coefficient. Those are of the holes alone, and count the undoped crystal's own among them.", "The values without an axis are for grains of all orientations side by side. In so low a symmetry the axes are the conductivity's principal ones, which are found anew at each doping and temperature.", "While one sign of carrier conducts, the coefficient depends on how the relaxation time changes with energy, and not on its length. The second set of values has scattering in proportion to the density of states, which in doped crystals missed measurements by more, nearly always falling short, and sometimes had the wrong sign.", "The highest power factor is sought among the dopings of 10¹⁷ to 10²¹ per cm³ that give the coefficient the carriers' own sign, and leave the Fermi level within 0.5 eV of the gap.", "Doping only moves the Fermi level in the static crystal's bands, which is crude at 10²¹ per cm³. Phonon drag and polarons are left out, and whether the crystal can be so doped or so heated isn't calculated."], "caution": "Some of these results are doubtful; see the notes after them.", "structure": {"cell": {"a": 15.612, "b": 4.059, "c": 7.527, "beta": 109.82}, "sites": [["Sr", "4i", 0.1222, 0, 0.5422], ["Ca", "2a", 0, 0, 0], ["Al", "4i", 0.3291, 0, 0.0195], ["As", "4i", 0.2133, 0, 0.1954], ["As", "4i", 0.4751, 0, 0.2601]], "relaxed_in": "r²SCAN+rVV10", "starting_structure": "a calculated one from the Alexandria database"}, "values": {"net_doping_per_cm3": [1e+18, 1e+19, 1e+20, 1e+21], "seebeck_coefficient_microvolt_per_K": {"300 K": [508, 313, 141, 37], "600 K": [477, 410, 222, 71], "900 K": [-68, 325, 270, 101]}, "seebeck_coefficient_with_scattering_by_density_of_states_microvolt_per_K": {"300 K": [445, 252, 92, 4], "600 K": [200, 342, 163, 23], "900 K": [-269, 82, 203, 48]}, "seebeck_coefficient_by_axis_microvolt_per_K": {"best conducting": {"300 K": [508, 312, 138, 30], "600 K": [567, 403, 213, 62], "900 K": [-317, 420, 260, 93]}, "second": {"300 K": [510, 312, 138, 54], "600 K": [236, 437, 257, 95], "900 K": [318, 135, 302, 126]}, "third": {"300 K": [508, 316, 158, 25], "600 K": [546, 400, 210, 48], "900 K": [204, 392, 250, 72]}}, "conductivity_over_relaxation_time_1e18_per_ohm_m_s": {"300 K": [0.048, 0.48, 4.6, 38], "600 K": [0.052, 0.44, 4.3, 35], "900 K": [0.34, 0.49, 3.9, 32]}, "conductivity_over_relaxation_time_by_axis_1e18_per_ohm_m_s": {"best conducting": {"300 K": [0.093, 0.92, 8.9, 62], "600 K": [0.089, 0.83, 8.0, 57], "900 K": [0.6, 0.79, 6.9, 51]}, "second": {"300 K": [0.026, 0.26, 2.5, 35], "600 K": [0.041, 0.28, 2.8, 34], "900 K": [0.31, 0.47, 3.0, 31]}, "third": {"300 K": [0.026, 0.26, 2.5, 17], "600 K": [0.025, 0.23, 2.2, 15], "900 K": [0.099, 0.22, 1.9, 13]}}, "undoped_seebeck_coefficient_microvolt_per_K": {"300 K": -321, "600 K": -174, "900 K": -138}, "undoped_seebeck_coefficient_with_scattering_by_density_of_states_microvolt_per_K": {"300 K": -754, "600 K": -410, "900 K": -291}, "undoped_seebeck_coefficient_by_axis_microvolt_per_K": {"best conducting": {"300 K": -842, "600 K": -471, "900 K": -349}, "second": {"300 K": 445, "600 K": 316, "900 K": 266}, "third": {"300 K": 225, "600 K": 168, "900 K": 138}}, "undoped_conductivity_over_relaxation_time_1e18_per_ohm_m_s": {"300 K": 5.4e-05, "600 K": 0.032, "900 K": 0.35}, "undoped_conductivity_over_relaxation_time_by_axis_1e18_per_ohm_m_s": {"best conducting": {"300 K": 9.4e-05, "600 K": 0.058, "900 K": 0.68}, "second": {"300 K": 5.2e-05, "600 K": 0.029, "900 K": 0.29}, "third": {"300 K": 1.7e-05, "600 K": 0.0095, "900 K": 0.095}}, "undoped_carriers_of_each_sign_per_cm3": {"300 K": 380000000000000.0, "600 K": 2.4e+17, "900 K": 2.8e+18}, "fermi_level_below_the_valence_band_top_eV": {"300 K": [-0.09, -0.02, 0.06, 0.27], "600 K": [-0.23, -0.11, 0.02, 0.25], "900 K": [-0.31, -0.22, -0.04, 0.23]}, "conductivity_mass_in_electron_masses": {"300 K": [0.58, 0.59, 0.61, 0.74], "600 K": [0.63, 0.63, 0.65, 0.81], "900 K": [0.7, 0.7, 0.72, 0.88]}, "seebeck_mass_in_electron_masses": {"300 K": [1.1, 1.1, 1.2, 1.2], "600 K": [1.2, 1.2, 1.2, 1.2], "900 K": [1.2, 1.2, 1.2, 1.2]}, "highest_power_factor_over_relaxation_time_1e10_W_per_m_K2_s": {"300 K": 9.5, "600 K": 25, "900 K": 39}, "doping_at_that_power_factor_per_cm3": {"300 K": 2e+20, "600 K": 3e+20, "900 K": 4e+20}, "seebeck_coefficient_at_that_power_factor_microvolt_per_K": {"300 K": 113, "600 K": 144, "900 K": 161}, "gap_of_these_bands_eV": 0.55}, "ground_state": {"method": "r²SCAN+rVV10", "program": "dft", "energy_above_hull_meV_per_atom": 42, "magnetic_order": "none"}, "notes_on_the_results": {"notes": ["The undoped crystal's own electrons and holes change the coefficient by 10 μV/K or more up to 10¹⁸ per cm³ at 600 K and up to 10¹⁹ at 900 K, and the second set's often at heavier doping and lower temperature too. Those values, of which some even have their sign reversed, hang on the gap, and on giving electrons and holes the same relaxation time. r²SCAN usually makes a gap too narrow. HSE06 gives these bands a gap of 0.78 eV.", "The bands have a gap of 0.55 eV, against a gap of 0.55 eV without spin–orbit coupling.", "Within 0.3 eV of their top, the valence bands have maxima at a point near k = (0.99, 0.14, 0) (2 valleys) and at the zone-boundary point k = (1, 0, −0.5) (one valley, 0.09 eV lower). Here k is in the reciprocal axes of the conventional cell. Valleys with a barrier of under 15 meV between them count as one.", "The remaining notes are on the crystal's structure and ground state.", "At its size, the gap in r²SCAN+rVV10 is typically 20 to 40% too narrow, by our tests, and can be under half the real one."]}, "run_times": {"this_property": ["r²SCAN single point, 2 runs (9 atoms): 11 s (48 k-points) and 14 s (200 k-points) on 4 vCPUs (AMD EPYC).", "r²SCAN single point with band energies (9 atoms, 108 k-points, bands at 178 k-points): 13 s on 16 vCPUs (AMD EPYC).", "r²SCAN single point with band energies, 2 runs (9 atoms, 108 k-points): 14 s (bands at 26 k-points) and 17 s (bands at 32 k-points) on 4 vCPUs (AMD EPYC).", "r²SCAN+SOC single point with band energies, 3 runs (9 atoms, 80 k-points): from 23 s (bands at 58 k-points) to 39 s (bands at 260 k-points) on 16 vCPUs, summing to 87 s.", "BoltzTraP2, band interpolation and Boltzmann transport (9 atoms, 7 bands, 452 irreducible k-points): 7 s on 4 vCPUs (AMD EPYC).", "BoltzTraP2, band interpolation and search for valleys (9 atoms, 7 bands, 452 irreducible k-points): 4 s on 4 vCPUs (AMD EPYC).", "Together these used 31 vCPU-minutes."]}}